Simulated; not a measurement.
{"formula": "NaZnHP2O7", "space_group": "P-1", "property": "Bader charges", "method": {"name": "r²SCAN, with Bader's analysis of the density", "program": "our DFT code", "known_error": "In our tests on over 100 crystals, our DFT code's and VASP's mean charges of an element differed by 0.01 e in the median, and by about 0.3 e at most, in perchlorates, where our DFT code's match a calculation with all the electrons."}, "notes": ["Sites are numbered by element in the order of the structure's list, and are given only where an element's atoms differ by 0.05 e or more.", "A Bader charge is not an oxidation state: in a salt it's usually smaller, and in an alloy it also counts how the atoms share the space.", "Our own script averages the atoms' charges, and gives any maximum of the density on a bond between two like atoms of a non-metal or metalloid to those atoms.", "The remaining notes are on the crystal's structure and ground state.", "The gap in r²SCAN is typically 20 to 30% too narrow, by our tests."], "values": {"mean_charges_e": {"Na": 0.91, "Zn": 1.47, "H": 0.66, "P": 3.88, "O": -1.54}, "charges_of_unlike_sites_e": {"O1": -1.54, "O2": -1.53, "O3": -1.54, "O4": -1.49, "O5": -1.55, "O6": -1.54, "O7": -1.62}, "mean_basin_volumes_Å3": {"Na": 8.9, "Zn": 8.9, "H": 1.1, "P": 2.8, "O": 14.9}}, "structure": {"cell": {"a": 6.523, "b": 6.484, "c": 6.687, "alpha": 83.99, "beta": 66.47, "gamma": 87.5}, "sites": [["Na", "2i", 0.1885, 0.3411, 0.261], ["Zn", "2i", 0.2177, 0.8527, 0.8768], ["H", "2i", 0.0773, 0.7145, 0.2973], ["P", "2i", 0.2384, 0.3588, 0.7804], ["P", "2i", 0.3353, 0.8785, 0.3647], ["O", "2i", 0.1171, 0.4098, 0.6291], ["O", "2i", 0.1352, 0.1698, 0.9459], ["O", "2i", 0.1626, 0.8825, 0.5948], ["O", "2i", 0.2292, 0.7944, 0.2162], ["O", "2i", 0.2648, 0.5372, 0.8968], ["O", "2i", 0.452, 0.0794, 0.2522], ["O", "2i", 0.4851, 0.2906, 0.6223]], "relaxed_in": "r²SCAN", "starting_structure": "a calculated one from the Materials Project"}, "ground_state": {"method": "r²SCAN", "program": "our DFT code", "energy_above_hull_meV_per_atom": 0, "magnetic_order": "none"}, "run_times": {"this_property": ["Our DFT code, r²SCAN single point with Bader charges (24 atoms, 150 k-points): 19 s on 16 vCPUs (AMD EPYC)."]}}